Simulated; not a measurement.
{"formula": "MnSc2Se4", "space_group": "Fd-3m", "property": "magnetocrystalline anisotropy and orbital moments", "method": {"name": "r²SCAN with spin–orbit coupling, in the projected form, by second variation", "program": "dft", "known_error": "On insulators with first-row d³ or high-spin d⁵ ions in our tests, it missed the measured anisotropy by up to 0.35 meV per magnetic atom. On eight of those in the DFT code, second variation missed by up to 0.13 meV, which was half of that crystal's measured value, and gave the wrong sign for one with a tiny anisotropy. r²SCAN has no unique form for spins that can tilt. On 60 random magnets with small cells, in the DFT code but with older PAW data and coarser k-meshes, the spin–orbit part in its multicollinear form, which we trust less, differed from the projected form's by a median of 21%, and had the other sign for 6. In the projected form, second variation came within 10% of self-consistent runs for 56 of the 58 of those that had both."}, "notes": ["These values belong to the calculated collinear order, which may well not be the real one, and another order would have others.", "In the calculated order, spins are opposed in half of the Mn–Mn pairs at 4.81 Å. The real crystal's pattern can be another.", "The anisotropy is for 0 K, and includes the dipolar energy. We haven't tested the orbital moments against measurements.", "The remaining notes are on the crystal's structure and ground state.", "r²SCAN can choose the wrong magnetic order, or give one to a crystal that really has none."], "caution": "The crystal's structure or ground state is in some doubt; see the notes after the results.", "values": {"anisotropy_constant_MJ_per_m3": 0.03, "anisotropy_energy_meV_per_magnetic_atom": 0.032, "easy_axis": "[011]", "direction_is_clear_of_the_known_error": false, "orbital_moments_μB": {"spins along [011]": {"Mn": 0.011}, "spins along [0 1 −1]": {"Mn": 0.011}}}, "structure": {"origin_choice": 2, "cell": {"a": 11.119}, "sites": [["Mn", "8a", 0.125, 0.125, 0.125], ["Sc", "16d", 0.5, 0.5, 0.5], ["Se", "32e", 0.2565, 0.2565, 0.2565]], "relaxed_in": "r²SCAN", "starting_structure": "a calculated one from the Materials Project"}, "ground_state": {"method": "r²SCAN", "program": "dft", "energy_above_hull_meV_per_atom": 0, "magnetic_order": "antiferromagnetic"}, "notes_on_the_results": {"notes": ["Spin–orbit coupling is added to the collinear state by second variation. In r²SCAN the spin moments within atomic spheres are Mn ±4.30 μB. Without spin–orbit coupling, and on a rough k-mesh, the gap is about 1.3 eV.", "The easiest direction comes out as [011]. Spins along [0 1 −1] cost 0.0318 meV per magnetic atom more, and along a, the hardest, 0.0318. The barrier between the first two is K = 0.0296 MJ/m³, to within about 0.0004 from the k-points and their smearing. K is less than semilocal functionals usually miss by in an insulator, so which direction is easier isn't settled. The order has less symmetry than the crystal, and this is for the domain whose spins are reversed by the shortest step along [101] and kept by that along [011].", "In meV per magnetic atom, the energy along [0 1 −1] less that along [011] is made of −0.0049 from spin–orbit coupling in second variation and +0.0367 from the dipolar fields between the atoms (without a sample's shape). Half the change in each element's spin–orbit energy is Mn −0.0003, Sc −0.0004, Se −0.0041. That splits what two elements cause together equally between them, and would add up to the first part if second order were exact.", "Orbital moments are means over a site's atoms, projected on orthogonalised (Löwdin) atomic orbitals, in second variation, and positive where parallel to the atom's spin.", "The dipolar part is summed over the spin density of the run without spin–orbit coupling. It leaves out each atom's field on itself, taking an atom to be all the points that lie nearest to it.", "In its projected form, r²SCAN sees the spin density only along the direction that is being tested, so a tilt of the spins away from that direction has no exchange field.", "The finest k-mesh has 144 points, with a smearing of 0.05 eV. The directions are compared by their free energies at that smearing. The PAW data and the cutoff, of 528 eV, are the defaults of the DFT code.", "The remaining notes are on the crystal's structure and ground state.", "Without a U, the gap in r²SCAN of a compound with moments on an open d shell can be several times too narrow."]}, "run_times": {"this_property": ["r²SCAN single point (28 atoms, 18 k-points, spin-polarised): 15 s on 16 vCPUs (Intel Xeon).", "NumPy and SciPy, dipolar sum over the spin density: 18 s on 16 vCPUs (Intel Xeon).", "r²SCAN single point with force-theorem magnetic anisotropy, continued from the converged state, 2 runs (28 atoms, 18 k-points, spin-polarised): 54 s and 2.7 min (144-point k-mesh for the non-self-consistent bands) on 16 vCPUs (Intel Xeon).", "Together these used 66 vCPU-minutes."]}}